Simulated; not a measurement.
{"formula": "Cs2Al2GeSi", "space_group": "P4mm", "property": "electric field gradients and quadrupole couplings", "method": {"name": "r²SCAN", "program": "dft", "known_error": "In our tests on 74 crystals, 83 quadrupole couplings of various elements lay typically 10% from the measured ones, and within 25% four times in five, though small ones can be far off."}, "notes": ["The gradients are for atoms at rest. Vzz is the tensor's principal value of largest size. A coupling is the size of eQVzz/h, for the isotope's tabulated quadrupole moment Q (Stone, IAEA, INDC(NDS)-0833, 2021). A site's number counts its element's sites in the structure's order."], "caution": "Some of these results are doubtful; see the notes after them.", "structure": {"cell": {"a": 4.336, "c": 9.414}, "sites": [["Cs", "1a", 0, 0, 0], ["Cs", "1b", 0.5, 0.5, 0.3113], ["Al", "2c", 0.5, 0, 0.6572], ["Ge", "1a", 0, 0, 0.4986], ["Si", "1b", 0.5, 0.5, 0.8092]], "relaxed_in": "r²SCAN", "starting_structure": "a calculated one from the Open Quantum Materials Database"}, "values": {"sites": {"Cs1": {"Vzz_1e21_V_per_m2": 3.82, "asymmetry": 0.0, "isotope": "133Cs", "quadrupole_coupling_size_MHz": 0.317, "highest_NQR_line_MHz": 0.068}, "Cs2": {"Vzz_1e21_V_per_m2": 3.33, "asymmetry": 0.0, "isotope": "133Cs", "quadrupole_coupling_size_MHz": 0.276, "highest_NQR_line_MHz": 0.059}, "Al": {"Vzz_1e21_V_per_m2": 0.33, "asymmetry": 0.97, "Vzz_axis": "at right angles to c", "isotope": "27Al", "quadrupole_coupling_size_MHz": 1.15, "highest_NQR_line_MHz": 0.307}, "Ge": {"Vzz_1e21_V_per_m2": -2.89, "asymmetry": 0.0, "isotope": "73Ge", "quadrupole_coupling_size_MHz": 13.7, "highest_NQR_line_MHz": 2.28}, "Si": {"Vzz_1e21_V_per_m2": -1.64, "asymmetry": 0.0}}}, "ground_state": {"method": "r²SCAN", "program": "dft", "energy_above_hull_meV_per_atom": 0, "magnetic_order": "none"}, "notes_on_the_results": {"notes": ["By Löwdin's projections, Al's p orbital along the axis of Vzz holds 0.61 electrons, and the two across it 0.62 each on average. These counts move charge from anions to cations, so they compare only between sites with like neighbours, and to about 0.03 electron. In our tests an imbalance of under 0.2 electron followed the gradient poorly.", "At Cs1, Cs2, Ge and Si, a coarser mesh of k-points may change the gradient by up to a quarter, or by 0.04 × 10²¹ V/m² where it is small.", "Where the asymmetry is near 1, Vzz's sign and axis say little."]}, "run_times": {"this_property": ["r²SCAN single point with electric field gradients (6 atoms, 2,250 k-points): 9 s on 16 vCPUs (Intel Xeon).", "r²SCAN single point with electric field gradients (6 atoms, 1,152 k-points): 10 s on 4 vCPUs (AMD EPYC).", "r²SCAN single point (6 atoms, 486 k-points): 7 s on 4 vCPUs (AMD EPYC).", "Together these used 3.5 vCPU-minutes."]}}